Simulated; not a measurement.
{"formula": "NaFe(AsO4)F", "space_group": "C2/c", "property": "band gap and magnetic moments under pressure", "method": {"name": "r²SCAN+U (U = 2.5 eV on Fe), from cells of slightly less and more volume with the shape and atoms relaxed, at 0 K", "program": "dft", "known_error": "In our tests of r²SCAN on nine mostly stiff crystals without moments, the gap's dE/d ln V was on average 1.0 eV from the measured one and its dE/dP 7 meV per GPa, though a soft crystal's error per GPa can be many times that, and those tests say nothing of a magnet's slopes."}, "notes": ["The remaining notes are on the crystal's structure and ground state.", "In our tests on oxides, the gap in r²SCAN with a U missed measured ones by 0.5 eV on average, and was about as often too wide as too narrow.", "r²SCAN+U can choose the wrong magnetic order, or give one to a crystal that really has none."], "caution": "Some of these results are doubtful; see the notes after them.", "values": {"gap_slope_with_pressure_meV_per_GPa": 10.0, "gap_slope_with_log_volume_eV": -0.82, "least_direct_gap_slope_with_log_volume_eV": -0.73, "log_moment_slope_with_log_volume": 0.02, "hydrostatic_bulk_modulus_GPa": 81.3}, "structure": {"cell": {"a": 6.723, "b": 8.735, "c": 7.353, "beta": 115.83}, "sites": [["Na", "4e", 0, 0.3333, 0.25], ["Fe", "4a", 0, 0, 0], ["As", "4e", 0, 0.686, 0.25], ["O", "8f", 0.1105, 0.2059, 0.6259], ["O", "8f", 0.1905, 0.433, 0.9168], ["F", "4e", 0, 0.079, 0.25]], "relaxed_in": "r²SCAN+U (U = 2.5 eV on Fe)", "starting_structure": "a calculated one from the Materials Project"}, "ground_state": {"method": "r²SCAN+U", "program": "dft", "energy_above_hull_meV_per_atom": 0, "band_gap_eV": 2.69, "magnetic_order": "antiferromagnetic"}, "notes_on_the_results": {"notes": ["With 2% less and more volume (steps of 0.02 in ln V), and the shape and atoms relaxed, in the same magnetic order, the pressure changes by +1.69 and −1.56 GPa, which is a bulk modulus of 81.3 GPa. Each 1% of volume changes a by 0.45%, b by 0.18% and c by 0.45%, and the angles too.", "The r²SCAN+U gap changes by +14 meV when squeezed and by −18 meV when stretched, so dE/d ln V is −0.82 eV and dE/dP is 10.0 meV per GPa.", "The least direct gap changes by +13 meV when squeezed and by −17 meV when stretched, so its dE/d ln V is −0.73 eV and its dE/dP is 9.0 meV per GPa.", "The integral of the spin density's size, which is 0.60 μB per atom, changes by −0.04% when squeezed and by +0.04% when stretched, so d ln m/d ln V is 0.02.", "A slope of under 1 eV in the volume is within the method's error, so even its sign is unsure."]}, "run_times": {"this_property": ["r²SCAN+U relaxation in a fixed cell, 9 runs (32 atoms, 120 k-points, spin-polarised): from 19 s (2 steps) to 1.8 min (4 steps) on 16 vCPUs, summing to 5.8 min.", "r²SCAN+U single point with band energies, 3 runs (32 atoms, 120 k-points, bands at 35 k-points, spin-polarised): 17 to 71 s each on 16 vCPUs, summing to 1.8 min.", "Together these used 2.0 vCPU-hours."]}}